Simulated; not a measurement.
{"material": "amorphous As₁₀Se₉₀", "family": "selector and phase-change alloys", "design": {"base": "Se", "second": "As", "second_percent": 10, "third": null, "third_percent": 0, "fourth": null, "fourth_percent": 0}, "nominal_atomic_percent": {"As": 10.0, "Se": 90.0}, "method": "A learned potential (a NEP) cooled 6 melts of about 100 atoms (starting temperature 1200 K) at 0.7 K/ps, under 0.3 GPa, and another, PET-MAD, annealed them. r²SCAN+rVV10 then relaxed each glass's atoms and volume at 0 K. The melts were cooled under a load, which was chosen to bring six trial glasses near their measured densities. So fast a quench leaves more disorder than a real glass has, and the composition may really crystallise or unmix. VASP then calculated the cells in r²SCAN+rVV10 at one k-point, without spin. A cell counts as relaxed if no force is over 0.15 eV/Å. A learned potential proposes how the ions follow a strain or a field, and directions in which it slides are pinned. That can leave one cell's modulus a fifth too high. The moduli are Voigt's averages, an upper bound. Neighbours are counted within 0.4 Å of the sum of their covalent radii but not across four-membered rings, and their means are over the atoms. The mean bond length averages each kind of bond's median. The formation energy is from the elements' crystals and molecules, whose runs had their own cutoff and k-meshes, with no correction. The electrons' responses are plain r²SCAN's. The spectrum is of independent electrons on a finer mesh, with the empty bands raised by HSE06's shift. Tauc's line is fitted where α is 100,000 to 400,000 per cm. The index is at 1550 nm, from that spectrum alone. The index leaves out the defects' absorption, below the Tauc gap or under 0.25 eV in r²SCAN. A nearly gapless cell's index can be a fifth from the others'.", "check_against_measurements": {"summary": "Against measurements on chalcogenide films and glasses, this method's mean error, and its root-mean-square error in a change, were: density 3% low and 4% (32 cases, and 1 with no value); Young's modulus 14% low and 20% (32 cases); index 7% high and 11% (18 cases); dielectric constant κ 4% high and 24% (8 cases, and 2 with no value); Tauc gap 22% low and 29% (27 cases). Over amorphous materials of all sorts, they were 1% high and 2% for 50 bond lengths, and 1% high and 13% for 53 coordination numbers. Between like materials the Tauc gap did no better than predicting no change. There were too few cases to judge dielectric constant κ. No formation energy or thermal conductivity was compared.", "properties": {"density": {"bar": "met", "least_change_taken_as_resolved": "10%"}, "Young's modulus": {"bar": "missed, with an error in a change of 20%, against a bar of 13% and 44% for predicting no change", "least_change_taken_as_resolved": "22%"}, "refractive index": {"bar": "missed, with an error in a change of 11%, against a bar of 3.5% and 22% for predicting no change", "least_change_taken_as_resolved": "13%"}, "mean bond length": {"bar": "missed, with an error in a change of 2.7% among films, against a bar of 2% and 22% for predicting no change", "least_change_taken_as_resolved": "4%"}, "mean coordination number": {"bar": "missed, with an error in a change of 13% (15% among films), against a bar of 10% and 69% for predicting no change", "least_change_taken_as_resolved": "17%"}}, "failed": {"Tauc gap, between like materials": "an error in a change of 29%, against a bar of 9% and 24% for predicting no change"}}, "remarks": ["Tauc's line is fitted to the cells' mean r²SCAN spectrum of independent electrons, raised by that much, where α is 100,000 to 400,000 cm⁻¹."], "density_g_per_cm3": {"mean": 4.225, "standard_error": 0.028, "cells": 6}, "youngs_modulus_gpa": {"mean": 12.438, "standard_error": 0.603, "cells": 6}, "refractive_index": {"mean": 2.677, "standard_error": 0.035, "cells": 4}, "static_dielectric_constant": {"mean": 8.779, "standard_error": 0.456, "cells": 4}, "tauc_gap_ev": {"mean": 1.543, "standard_error": 0.058, "cells": 4}, "mean_coordination": {"mean": 2.103, "standard_error": 0.003, "cells": 6}, "mean_bond_length_angstrom": {"mean": 2.377, "standard_error": 0.001, "cells": 6}, "formation_energy_ev_per_atom": {"mean": 0.062, "standard_error": 0.002, "cells": 6}, "reuss_lower_bound_on_youngs_modulus_gpa": 11.499, "neighbours": {"As": {"Se": {"number": 3.0, "median_distance_angstrom": 2.426}}, "Se": {"As": {"number": 0.333, "median_distance_angstrom": 2.426}, "Se": {"number": 1.67, "median_distance_angstrom": 2.357}}}, "spectrum": {"note": "Near and below the gap it includes the defect states that so fast a quench leaves.", "photon_energy_ev": [0.5, 1.0, 1.5, 2.0, 2.5, 3.0, 3.5, 4.0, 4.5], "epsilon_2": [0.0, 0.0, 0.0, 1.235, 4.552, 7.041, 8.278, 8.56, 8.089]}, "notes_on_the_results": {"remarks": ["HSE06's highest filled and lowest empty levels at Γ, which may be a defect's, lie 1.74, 1.81, 1.78, 2.08 eV apart in the cells. It puts the six levels on each side of the gap 0.60 eV further apart, on average, than r²SCAN does.", "The cells' own indices are 2.762, 2.673, 2.680, 2.592, and those cells' mean density is 4.255 g/cm³."]}, "run_times": ["melt and quench on a learned NEP in LAMMPS, and an anneal on PET-MAD-S 1.6, 6 runs (100 atoms): 1,064 to 1,419 s each on 4 vCPUs (AMD EPYC, Intel Xeon).", "r²SCAN+rVV10 relaxation in VASP, 6 runs (100 atoms): 663 to 2,083 s each on 16 vCPUs (AMD EPYC, Intel Xeon).", "r²SCAN response to a field in VASP, 4 runs (100 atoms): 1,435 to 2,652 s each on 16 vCPUs (AMD EPYC).", "r²SCAN+rVV10 force constants in VASP, 4 runs (100 atoms): 408 to 876 s each on 16 vCPUs (AMD EPYC, Intel Xeon).", "r²SCAN+rVV10 elastic constants in VASP, 6 runs (100 atoms): 804 to 1,569 s each on 16 vCPUs (AMD EPYC, Intel Xeon).", "HSE06 levels in VASP, 4 runs (100 atoms): 183 to 246 s each on 16 vCPUs (AMD EPYC, Intel Xeon).", "r²SCAN optical spectrum in VASP, 4 runs (100 atoms): 616 to 872 s each on 16 vCPUs (AMD EPYC)."]}